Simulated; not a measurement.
{"formula": "Ag2Mg3Cl8", "space_group": "C2/m", "property": "spin–orbit splittings at the band edges", "method": {"name": "r²SCAN with spin–orbit coupling", "program": "dft", "known_error": "In our tests on 11 semiconductors with no atom heavier than tellurium, r²SCAN's split-off energies were typically 5% under the measured ones (in Carrier and Wei, arXiv:cond-mat/0403409), while its gaps are usually too narrow, and its spin splittings have had only one test against measurement (Sakano et al., arXiv:1205.3005)."}, "notes": ["The bands, and so the gap, were made self-consistent with spin–orbit coupling, with no atom moved.", "The crystal has an inversion, which with time reversal keeps every level twofold, so no band's spins are split.", "Coordinates of k are in the reciprocal axes of the conventional cell.", "The remaining notes are on the crystal's structure and ground state.", "r²SCAN puts Cu's and Ag's filled d levels too high, so such a compound's gap is typically 1 to 2 eV too narrow, and can close."], "values": {"r²SCAN_gap_without_the_coupling_eV": 3.69, "r²SCAN_gap_with_the_coupling_eV": 3.66, "valence_top_at": "near k = (0.03, 0, 0.4)", "conduction_bottom_at": "Γ", "valence_spin_splitting_meV": 0, "valence_spin_splitting_coefficient_α_eV_Å": 0, "conduction_spin_splitting_meV": 0, "conduction_spin_splitting_coefficient_α_eV_Å": 0}, "structure": {"cell": {"a": 12.971, "b": 7.355, "c": 6.414, "beta": 101.02}, "sites": [["Ag", "4i", 0.2754, 0, 0.8837], ["Mg", "2a", 0, 0, 0], ["Mg", "4h", 0, 0.2539, 0.5], ["Cl", "4i", 0.1054, 0, 0.3704], ["Cl", "4i", 0.3881, 0, 0.5934], ["Cl", "8j", 0.112, 0.2351, 0.8688]], "relaxed_in": "r²SCAN", "starting_structure": "a calculated one from the Alexandria database"}, "ground_state": {"method": "r²SCAN", "program": "dft", "energy_above_hull_meV_per_atom": 15, "magnetic_order": "none"}, "notes_on_the_results": {"notes": ["Without the coupling, neither edge is a threefold level that lies clear of the other bands, so no split-off energy is given."]}, "run_times": {"this_property": ["r²SCAN+SOC single point with band energies (13 atoms, 30 k-points, with a search for the band edges over many further k-points): 29 s on 16 vCPUs (Intel Xeon)."]}}